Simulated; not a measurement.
{"formula": "Sr2PdCu4Ga3", "space_group": "P-4m2", "property": "relaxed structure and formation energy", "method": {"name": "r²SCAN", "program": "dft", "known_error": "On alloys and other crystals with few anions or none in our tests, it missed measured formation enthalpies by 0.05 eV per atom and volumes by 1.5% on average. Its competing phases and elements may have used any of our builds. Put on one zero, their energies agreed within 0.13 meV per atom in nine of ten, but about one magnetic run in fifty ended in another state."}, "notes": ["A learned potential took the relaxation's first steps, and DFT finished it. No distortion of lower symmetry was looked for, except any that an order of spins or orbitals brings, so the crystal may be unstable against one.", "The hull is built from a list of measured and predicted phases of these elements, in the same method. Most of those were relaxed by a learned potential and then loosely by DFT, which in a few left the potential's cell as it was.", "In our tests the cohesive energies of 22 transition metals missed by 0.4 eV per atom on average, and a compound carries its elements' errors in proportion.", "The states at the Fermi level are averaged over about 0.1 eV.", "A label such as Cu1 counts that element's sites, in the structure's order.", "The formation energy is relative to fcc Sr (ferromagnetic in r²SCAN, unlike the real metal; the moments lower that metal by about 8 meV per Sr atom), fcc Pd (ferromagnetic in r²SCAN, unlike the real metal; the moments lower that metal by about 10 meV per Pd atom), fcc Cu and α-Ga.", "Our list of phases has no other structure of this formula, so none was compared."], "values": {"formation_energy_eV_per_atom": -0.304, "energy_above_hull_meV_per_atom": 93, "cohesive_energy_eV_per_atom": 3.48, "band_gap_eV": 0.0, "states_at_fermi_level_per_eV_per_atom": 0.43, "unenhanced_sommerfeld_coefficient_mJ_per_K2_per_mol_of_atoms": 1.01, "density_g_per_cm3": 6.63, "volume_Å3_per_atom": 18.65, "magnetic_order": "none", "dimensions_of_bonding": 3, "is_polar": false, "nearest_neighbours_Å": {"Cu–Ga": 2.45, "Pd–Cu": 2.55, "Sr–Cu": 3.23}, "neighbours": {"Sr": "8 Cu (4 at 3.23 and 4 at 3.34 Å), 2 Pd at 3.32 Å and 6 Ga at 3.32 Å", "Pd": "4 Cu at 2.55 Å, 4 Ga at 3.02 Å and 4 Sr at 3.32 Å [distorted cuboctahedron]", "Cu1 and Cu2": "4 Ga at 2.45 Å, 4 Cu at 3.02 Å and 4 Sr at 3.34 Å", "Cu3": "3 Ga (1 at 2.51 and 2 at 2.55 Å), 2 Pd at 2.55 Å and 4 Sr at 3.23 Å", "Ga1": "4 Cu at 2.55 Å, 4 Pd at 3.02 Å and 4 Sr at 3.32 Å [distorted cuboctahedron]", "Ga2": "5 Cu (4 at 2.45 and 1 at 2.51 Å) and 4 Sr at 3.32 Å"}, "shortest_distances_of_other_pairs_Å": {"Ga–Ga": 3.86}, "lowest_mixture_of_other_formulas": [{"formula": "Cu", "share_of_atoms": 0.4}, {"formula": "SrGa2", "space_group": "P6/mmm", "share_of_atoms": 0.3, "formation_energy_eV_per_atom": -0.602, "structure_is_from": "the Materials Project"}, {"formula": "SrPdGa", "space_group": "P2_1/c", "share_of_atoms": 0.3, "formation_energy_eV_per_atom": -0.72, "structure_is_by_analogy": true}], "energy_above_that_mixture_meV_per_atom": 93}, "structure": {"cell": {"a": 4.275, "c": 10.206}, "sites": [["Sr", "2g", 0, 0.5, 0.2484], ["Pd", "1a", 0, 0, 0], ["Cu", "1c", 0.5, 0.5, 0.5], ["Cu", "1d", 0, 0, 0.5], ["Cu", "2g", 0, 0.5, 0.8636], ["Ga", "1b", 0.5, 0.5, 0], ["Ga", "2g", 0, 0.5, 0.6177]], "relaxed_in": "r²SCAN", "before_relaxation": {"source": "a calculated one from the Alexandria database", "space_group": "P-4m2", "cell": {"a": 4.315, "c": 10.341}, "sites": [["Sr", "2g", 0, 0.5, 0.2482], ["Pd", "1a", 0, 0, 0], ["Cu", "1c", 0.5, 0.5, 0.5], ["Cu", "1d", 0, 0, 0.5], ["Cu", "2g", 0, 0.5, 0.863], ["Ga", "1b", 0.5, 0.5, 0], ["Ga", "2g", 0, 0.5, 0.619]]}}, "notes_on_the_results": {"notes": ["No lower state came from starting with parallel spins."]}, "run_times": {"relaxation_and_ground_state": ["The learned potential PET-MAD, first guess at the structure, which DFT may not use (10 atoms): 13 s on 4 vCPUs (AMD EPYC).", "r²SCAN single point, 5 runs (10 atoms): from 23 s (196 k-points, light settings) to 60 s (196 k-points, spin-polarised, light settings) on 4 vCPUs (Intel Xeon), summing to 3.1 min.", "r²SCAN relaxation (10 atoms, 196 k-points, 6 steps): 46 s on 4 vCPUs (Intel Xeon).", "r²SCAN relaxation (10 atoms, 486 k-points, 6 steps): 26 s on 16 vCPUs (AMD EPYC).", "r²SCAN single point with band energies (10 atoms, 256 k-points, bands at 126 k-points): 22 s on 16 vCPUs (AMD EPYC).", "Together these used 29 vCPU-minutes."]}}